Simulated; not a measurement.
{"formula": "MgHfNi2", "space_group": "P4/mmm", "property": "Bader charges", "method": {"name": "r²SCAN, with Bader's analysis of the density", "program": "our DFT code", "known_error": "In our tests on over 100 crystals, our DFT code's and VASP's mean charges of an element differed by 0.01 e in the median, and by about 0.3 e at most, in perchlorates, where our DFT code's match a calculation with all the electrons."}, "notes": ["A Bader charge is not an oxidation state: in a salt it's usually smaller, and in an alloy it also counts how the atoms share the space.", "Our own script averages the atoms' charges, and gives any maximum of the density on a bond between two like atoms of a non-metal or metalloid to those atoms.", "Electrons between the atoms, as in an electride, count as an atom's unless the density has a maximum there.", "The values leave out spin–orbit coupling."], "structure": {"cell": {"a": 3.128, "c": 6.214}, "sites": [["Mg", "1a", 0, 0, 0], ["Hf", "1b", 0, 0, 0.5], ["Ni", "2h", 0.5, 0.5, 0.2657]], "relaxed_in": "r²SCAN", "starting_structure": "a calculated one from the Alexandria database"}, "values": {"mean_charges_e": {"Mg": 1.55, "Hf": 1.44, "Ni": -1.49}, "mean_basin_volumes_Å3": {"Mg": 6.0, "Hf": 13.6, "Ni": 20.6}}, "ground_state": {"method": "r²SCAN", "program": "our DFT code", "energy_above_hull_meV_per_atom": 68, "magnetic_order": "none"}, "notes_on_the_results": {"notes": ["The remaining notes are on the crystal's structure and ground state.", "Another structure of this formula, one built by analogy with a form of HfNi₂Zn, in space group Fm-3m, lies 17 meV per atom below the crystal."]}, "run_times": {"this_property": ["Our DFT code, r²SCAN single point with Bader charges (4 atoms, 3,388 k-points): 23 s on 4 vCPUs (AMD EPYC)."]}}